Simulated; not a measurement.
{"formula": "LiY3Si2O8F2", "space_group": "C2/c", "property": "band gap under pressure", "method": {"name": "r²SCAN, from cells of slightly less and more volume with the shape and atoms relaxed, at 0 K", "program": "dft", "known_error": "In our tests of r²SCAN on nine mostly stiff crystals without moments, the gap's dE/d ln V was on average 1.0 eV from the measured one and its dE/dP 7 meV per GPa, though a soft crystal's error per GPa can be many times that."}, "notes": ["The remaining notes are on the crystal's structure and ground state.", "The gap in r²SCAN is typically 20 to 30% too narrow, by our tests."], "structure": {"cell": {"a": 17.666, "b": 4.882, "c": 11.624, "beta": 131.18}, "sites": [["Li", "4c", 0.25, 0.25, 0], ["Y", "4e", 0, 0.7147, 0.25], ["Y", "8f", 0.1237, 0.2978, 0.5917], ["Si", "8f", 0.1405, 0.2736, 0.2948], ["O", "8f", 0.036, 0.4142, 0.1401], ["O", "8f", 0.1324, 0.0579, 0.7876], ["O", "8f", 0.1495, 0.4219, 0.4298], ["O", "8f", 0.2243, 0.3954, 0.2908], ["F", "8f", 0.0748, 0.1086, 0.9792]], "relaxed_in": "r²SCAN", "starting_structure": "a measured one from the Crystallography Open Database"}, "values": {"gap_slope_with_pressure_meV_per_GPa": 29.8, "gap_slope_with_log_volume_eV": -3.47, "least_direct_gap_slope_with_log_volume_eV": -3.41, "hydrostatic_bulk_modulus_GPa": 116}, "ground_state": {"method": "r²SCAN", "program": "dft", "energy_above_hull_meV_per_atom": 0, "band_gap_eV": 6.02, "magnetic_order": "none"}, "notes_on_the_results": {"notes": ["With 2% less and more volume (steps of 0.02 in ln V), and the shape and atoms relaxed, the pressure changes by +2.43 and −2.23 GPa, which is a bulk modulus of 116 GPa. Each 1% of volume changes a by 0.31%, b by 0.36% and c by 0.25%, and the angles too.", "The r²SCAN gap changes by +66 meV when squeezed and by −72 meV when stretched, so dE/d ln V is −3.47 eV and dE/dP is 29.8 meV per GPa.", "The least direct gap changes by +65 meV when squeezed and by −72 meV when stretched, so its dE/d ln V is −3.41 eV and its dE/dP is 29.3 meV per GPa."]}, "run_times": {"this_property": ["r²SCAN relaxation in a fixed cell, 7 runs (32 atoms, 120 k-points): from 20 s (3 steps) to 36 s (5 steps) on 16 vCPUs (AMD EPYC), summing to 3.4 min.", "r²SCAN single point with band energies, 3 runs (32 atoms, 24 k-points, bands at 40 k-points): 11 to 13 s each on 16 vCPUs (AMD EPYC), summing to 36 s.", "Together these used 64 vCPU-minutes."]}}